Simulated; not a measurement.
{"material": "amorphous SiO₂/largely crystalline HfO₂ with an oxide layer of 75% Ga and 25% Al", "family": "dipole layers between amorphous silica and largely crystalline hafnia", "design": {"dopant": "Al", "codopant": "Ga", "share": 75}, "added_cations_1e14_per_cm2": {"Al": 1.81, "Ga": 5.44}, "method": "Learned potentials made this structure. NEP89 quenched the two films, and PET-MAD relaxed them, and then, with every mass set to 25 u, melted the middle of the stack at 5000 K, held it at 3200 K for 4.5 ps, cooled it to 1400 K in 9 ps and then to 100 K, and relaxed it. r²SCAN at 500 eV (PAW, Γ point, dipole correction) then relaxed it for up to 12 steps, towards 0.12 eV/Å. Atoms tagged 0 stayed where the potentials put them, and those tagged 2 moved as one body. The undoped stacks' and crystalline oxides' values were calculated beforehand in the DFT code, with the same PAW files. A threshold shift is the vacuum step of a blank, which is the same stack with a layer of HfO₂, less this stack's.", "check_against_measurements": "This method missed its check: for six elements, differences between mean shifts were 0.32 V off, where 0.25 was allowed and predicting no change gives 0.44. That supports a large change's direction, and not its size. The other quantities are unchecked. Measured with Al alone, in other stacks: +40 mV for each 10¹⁴/cm² (Suarez-Segovia et al., IEEE Electron Device Letters), and +0.12 V for 0.56 nm of its oxide (Zheng et al., IEEE Transactions on Electron Devices, 2022). No measured shift was compared for Ga.", "limits": "There is no silicon channel, gate metal or fixed charge, and the layer was put at the interface by hand. The potentials have no explicit long-range electrostatics. PET-MAD's energies favour large dipoles more than r²SCAN's do, so it probably exaggerates differences between layers. The slab's free faces can set its gap. The melt's height is fixed by an assumed volume for each oxide, which the added thickness mostly repeats.", "note": "This is one small glass. Its step scatters from glass to glass by 0.6 to 1.2 V, depending on the layer, so only the mean of many is a prediction. A state's shares are as the DFT code divides it among the atoms, and another division would give other shares.", "zero_of_the_shifts": "The blank only adds HfO₂ to HfO₂, which should shift nothing, yet its vacuum step lies 0.26 ± 0.05 V from that of the stack with no layer, for an unknown cause. So the zero of these shifts is unsure by about that much, and those from the blank were mostly more negative than the measured ones.", "threshold_shift_of_all_cells_V": {"mean": 0.098, "standard_error": 0.073, "cells": 128, "mean_from_the_stack_with_no_layer": 0.363}, "r2SCAN": {"vacuum_step_hafnia_less_silica_eV": -1.742, "slab_gap_eV": 3.884, "highest_filled_state_shares": {"O": 0.94, "Si": 0.0, "Hf": 0.01, "Ga": 0.04, "Al": 0.0}, "lowest_empty_state_shares": {"O": 0.46, "Si": 0.02, "Hf": 0.41, "Ga": 0.1, "Al": 0.01}, "threshold_shift_V": 0.28, "largest_force_left_eV_per_angstrom": 0.09, "dopants": {"Al": {"effective_coordination_number": 4.27, "oxygen_bond_angstrom": 1.793, "share_of_its_oxygens_on_Si": 0.5, "share_of_its_oxygens_on_Hf": 0.62}, "Ga": {"effective_coordination_number": 3.85, "oxygen_bond_angstrom": 1.853, "share_of_its_oxygens_on_Si": 0.43, "share_of_its_oxygens_on_Hf": 0.57}}, "Si_O_Si_bridges": 41, "oxygens_on_one_Si": 14, "O_O_bonds": 0}, "structure_from_the_learned_potentials": {"cell_angstrom": [10.5, 10.5, 29.0], "elements": "O Si O O O O O O O O O O O Si Si Si O O Si Si O O O O Si Si O Si Si O Si O Si O O O O Si O Si Si O O O Si O O O O O Si O O O O O O O Si O Si O Si O O Si Si Si Si O O O Hf O O Hf Hf O O O O O O O O O O O O Hf O O O Hf O Hf O O O O O O Hf O Hf O O Hf Hf Hf O O Hf O O O Hf Hf O O O O Hf O Hf Hf O Hf O Hf O Hf O O Hf Hf O O O Hf O O O Hf O O O Ga O O Al O Ga Ga Al Ga Ga O O O Ga O O O", "tags": "01100111000100001100110111110001100100111000001010010110000111100011001111121122222111212221111211212221112211212222112211212122112221122211121211111111111111111111", "positions_angstrom": [[9.02, 7.674, 6.314], [9.957, 7.645, 11.652], [6.771, 9.297, 13.076], [6.569, 7.898, 8.924], [5.704, 0.952, 7.966], [3.416, 1.521, 13.851], [4.826, 6.23, 13.217], [2.446, 1.509, 10.319], [7.184, 9.766, 6.376], [5.627, 4.313, 5.748], [6.888, 3.154, 7.633], [9.369, 3.501, 12.909], [9.786, 10.264, 6.274], [10.114, 6.482, 6.652], [3.222, 9.884, 6.594], [6.782, 3.162, 6.005], [10.364, 8.713, 12.904], [3.241, 7.33, 11.0], [4.653, 4.762, 7.014], [9.652, 3.538, 6.289], [5.834, 6.122, 10.728], [0.64, 7.383, 10.638], [3.261, 10.345, 8.146], [5.503, 2.589, 10.012], [5.996, 5.546, 12.243], [2.079, 7.832, 10.026], [1.917, 9.467, 10.004], [2.717, 0.077, 13.596], [9.175, 4.836, 8.911], [6.327, 1.685, 5.514], [5.993, 0.391, 6.442], [7.072, 9.97, 10.488], [2.549, 2.935, 14.009], [0.166, 2.249, 6.147], [3.303, 5.57, 6.589], [9.956, 6.395, 12.712], [5.41, 5.811, 7.98], [2.508, 6.942, 7.006], [5.811, 3.923, 12.194], [6.362, 2.654, 11.371], [7.765, 8.783, 9.645], [2.224, 7.022, 8.599], [3.272, 8.268, 6.514], [9.987, 6.098, 8.244], [8.67, 9.215, 6.805], [1.891, 0.118, 5.973], [8.628, 7.97, 10.803], [4.352, 3.371, 7.85], [6.248, 1.278, 12.199], [10.084, 5.055, 5.842], [0.534, 0.724, 6.676], [9.782, 4.465, 10.365], [1.067, 7.062, 6.295], [2.033, 3.12, 12.443], [7.331, 3.813, 19.786], [8.748, 9.251, 8.426], [8.274, 3.358, 5.433], [9.363, 3.619, 7.872], [5.638, 2.512, 8.439], [7.889, 2.801, 10.838], [7.214, 10.47, 12.041], [7.619, 8.182, 15.362], [9.367, 3.212, 11.326], [4.597, 10.316, 5.874], [0.81, 0.624, 8.306], [6.348, 6.304, 9.18], [1.48, 1.897, 11.566], [6.635, 9.34, 14.717], [2.168, 0.381, 9.196], [7.698, 5.417, 9.175], [8.743, 0.398, 12.289], [10.495, 2.084, 11.014], [0.436, 7.166, 14.412], [3.474, 9.45, 12.808], [7.252, 8.928, 19.979], [2.006, 0.824, 23.134], [2.276, 9.825, 19.315], [4.373, 6.465, 16.297], [3.755, 7.222, 23.566], [3.755, 10.029, 23.507], [7.254, 10.031, 23.514], [7.257, 1.973, 23.565], [3.756, 4.78, 23.512], [9.802, 1.216, 19.368], [7.246, 0.933, 19.255], [3.576, 5.907, 19.119], [8.996, 4.826, 21.558], [3.566, 3.464, 19.896], [9.004, 7.548, 21.751], [9.005, 0.826, 23.137], [5.504, 10.074, 21.553], [2.879, 8.995, 17.468], [1.834, 3.74, 17.68], [5.718, 10.2, 19.49], [0.578, 6.318, 19.322], [2.006, 6.074, 23.139], [8.774, 7.235, 18.282], [1.762, 0.79, 17.871], [8.994, 10.075, 21.553], [7.375, 5.852, 13.002], [7.253, 4.782, 23.52], [5.504, 4.826, 21.558], [5.507, 0.825, 23.138], [5.498, 9.212, 17.772], [5.389, 4.684, 19.392], [3.859, 8.698, 19.908], [3.755, 1.97, 23.564], [0.256, 3.411, 22.039], [0.277, 3.684, 16.368], [1.849, 4.851, 19.488], [2.003, 4.822, 21.556], [4.415, 1.311, 16.639], [3.757, 8.66, 22.036], [2.006, 2.296, 21.747], [5.506, 7.547, 21.753], [2.003, 10.071, 21.552], [4.476, 7.341, 17.995], [9.272, 5.625, 19.349], [0.253, 10.03, 23.504], [0.256, 7.222, 23.564], [3.865, 0.76, 19.399], [0.367, 9.139, 19.765], [0.256, 8.659, 22.035], [5.053, 9.175, 15.059], [7.256, 3.416, 22.042], [8.999, 9.957, 19.438], [7.257, 7.224, 23.567], [3.756, 3.411, 22.038], [0.131, 3.799, 19.968], [8.551, 2.52, 18.658], [0.257, 1.971, 23.564], [9.004, 6.076, 23.142], [5.508, 2.298, 21.753], [6.073, 6.323, 18.67], [0.665, 10.353, 16.381], [5.506, 6.075, 23.143], [9.006, 2.299, 21.751], [0.254, 4.78, 23.51], [9.931, 1.929, 16.771], [3.333, 2.246, 18.161], [5.024, 3.431, 17.844], [2.005, 7.545, 21.749], [1.263, 2.653, 14.973], [7.255, 8.665, 22.039], [2.062, 10.115, 15.007], [9.058, 10.022, 17.288], [9.319, 4.349, 17.793], [8.891, 5.094, 13.565], [1.303, 0.582, 12.654], [7.116, 0.303, 15.212], [10.108, 10.463, 13.184], [3.249, 4.2, 14.622], [4.69, 5.262, 14.979], [4.263, 9.938, 16.488], [8.506, 0.901, 16.056], [3.525, 7.596, 12.764], [8.758, 8.179, 16.76], [6.011, 4.015, 15.159], [2.238, 7.074, 13.973], [9.859, 0.317, 14.878], [5.838, 2.661, 16.31], [10.109, 5.319, 15.081], [0.07, 8.324, 16.032], [7.508, 2.163, 16.911]]}, "structure_after_r2SCAN": {"cell_angstrom": [10.5, 10.5, 29.0], "elements": "O Si O O O O O O O O O O O Si Si Si O O Si Si O O O O Si Si O Si Si O Si O Si O O O O Si O Si Si O O O Si O O O O O Si O O O O O O O Si O Si O Si O O Si Si Si Si O O O Hf O O Hf Hf O O O O O O O O O O O O Hf O O O Hf O Hf O O O O O O Hf O Hf O O Hf Hf Hf O O Hf O O O Hf Hf O O O O Hf O Hf Hf O Hf O Hf O Hf O O Hf Hf O O O Hf O O O Hf O O O Ga O O Al O Ga Ga Al Ga Ga O O O Ga O O O", "tags": "01100111000100001100110111110001100100111000001010010110000111100011001111121122222111212221111211212221112211212222112211212122112221122211121211111111111111111111", "positions_angstrom": [[9.02, 7.674, 6.314], [9.948, 7.676, 11.577], [6.77, 9.276, 12.941], [6.569, 7.898, 8.924], [5.704, 0.952, 7.966], [3.473, 1.657, 13.615], [4.869, 6.329, 13.164], [2.449, 1.561, 10.26], [7.184, 9.766, 6.376], [5.627, 4.313, 5.748], [6.888, 3.154, 7.633], [9.37, 3.507, 12.885], [9.786, 10.264, 6.274], [10.114, 6.482, 6.652], [3.222, 9.884, 6.594], [6.782, 3.162, 6.005], [10.404, 8.756, 12.797], [3.229, 7.353, 10.984], [4.653, 4.762, 7.014], [9.652, 3.538, 6.289], [5.805, 6.128, 10.701], [0.61, 7.398, 10.551], [3.261, 10.345, 8.146], [5.483, 2.592, 10.009], [6.0, 5.566, 12.208], [2.071, 7.846, 10.008], [1.914, 9.485, 10.016], [2.78, 0.197, 13.445], [9.175, 4.836, 8.911], [6.327, 1.685, 5.514], [5.993, 0.391, 6.442], [7.03, 10.022, 10.398], [2.564, 3.028, 13.851], [0.166, 2.249, 6.147], [3.303, 5.57, 6.589], [9.968, 6.436, 12.641], [5.41, 5.811, 7.98], [2.508, 6.942, 7.006], [5.768, 3.948, 12.175], [6.338, 2.679, 11.364], [7.742, 8.806, 9.62], [2.224, 7.022, 8.599], [3.272, 8.268, 6.514], [9.987, 6.098, 8.244], [8.67, 9.215, 6.805], [1.891, 0.118, 5.973], [8.594, 8.008, 10.788], [4.352, 3.371, 7.85], [6.25, 1.297, 12.185], [10.084, 5.055, 5.842], [0.534, 0.724, 6.676], [9.784, 4.482, 10.365], [1.067, 7.062, 6.295], [1.968, 3.23, 12.32], [7.4, 4.001, 19.583], [8.748, 9.251, 8.426], [8.274, 3.358, 5.433], [9.363, 3.619, 7.872], [5.638, 2.512, 8.439], [7.862, 2.844, 10.825], [7.199, 10.488, 11.952], [7.629, 8.209, 15.24], [9.347, 3.223, 11.3], [4.597, 10.316, 5.874], [0.81, 0.624, 8.306], [6.348, 6.304, 9.18], [1.462, 1.97, 11.472], [6.65, 9.355, 14.58], [2.168, 0.381, 9.196], [7.698, 5.417, 9.175], [8.736, 0.398, 12.162], [10.46, 2.09, 10.951], [0.485, 7.237, 14.306], [3.536, 9.568, 12.664], [7.3, 9.109, 19.77], [2.068, 1.024, 22.934], [2.325, 10.004, 19.124], [4.268, 6.573, 16.164], [3.817, 7.423, 23.365], [3.817, 10.23, 23.306], [7.316, 10.232, 23.314], [7.319, 2.173, 23.364], [3.818, 4.981, 23.311], [9.802, 1.402, 19.149], [7.232, 1.117, 19.018], [3.65, 6.098, 19.0], [9.058, 5.027, 21.358], [3.632, 3.633, 19.698], [9.066, 7.748, 21.55], [9.067, 1.026, 22.936], [5.566, 10.275, 21.352], [2.882, 9.152, 17.303], [1.906, 3.893, 17.491], [5.745, 10.353, 19.279], [0.652, 6.466, 19.04], [2.068, 6.275, 22.938], [8.816, 7.334, 18.116], [1.796, 0.967, 17.705], [9.056, 10.276, 21.352], [7.406, 5.853, 12.912], [7.315, 4.983, 23.319], [5.566, 5.027, 21.357], [5.569, 1.026, 22.938], [5.502, 9.378, 17.563], [5.447, 4.859, 19.187], [3.924, 8.884, 19.714], [3.817, 2.171, 23.364], [0.318, 3.612, 21.838], [0.34, 3.759, 16.214], [1.927, 5.023, 19.283], [2.065, 5.023, 21.356], [4.43, 1.45, 16.43], [3.819, 8.861, 21.835], [2.068, 2.496, 21.546], [5.568, 7.748, 21.552], [2.065, 10.272, 21.351], [4.501, 7.503, 17.816], [9.359, 5.722, 19.151], [0.315, 10.23, 23.304], [0.318, 7.423, 23.364], [3.904, 0.931, 19.22], [0.408, 9.322, 19.577], [0.318, 8.86, 21.834], [5.064, 9.208, 14.906], [7.318, 3.616, 21.841], [9.051, 10.128, 19.248], [7.319, 7.424, 23.366], [3.818, 3.612, 21.838], [0.218, 3.992, 19.783], [8.516, 2.65, 18.413], [0.319, 2.172, 23.363], [9.066, 6.277, 22.941], [5.57, 2.498, 21.552], [6.109, 6.477, 18.412], [0.721, 10.52, 16.211], [5.569, 6.276, 22.942], [9.068, 2.5, 21.55], [0.316, 4.981, 23.309], [9.966, 2.005, 16.572], [3.388, 2.404, 17.976], [5.104, 3.552, 17.672], [2.068, 7.746, 21.548], [1.346, 2.657, 14.868], [7.317, 8.865, 21.838], [2.213, 10.28, 14.913], [9.089, 10.135, 17.106], [9.376, 4.44, 17.591], [8.93, 5.135, 13.489], [1.33, 0.649, 12.555], [7.162, 0.317, 15.031], [10.132, 10.501, 13.019], [3.23, 4.318, 14.446], [4.649, 5.384, 14.869], [4.243, 10.072, 16.264], [8.539, 0.978, 15.842], [3.6, 7.717, 12.705], [8.809, 8.285, 16.602], [6.002, 4.179, 15.02], [2.289, 7.229, 13.901], [9.918, 0.408, 14.695], [5.854, 2.78, 16.108], [10.193, 5.371, 14.969], [0.115, 8.456, 15.867], [7.545, 2.281, 16.626]]}, "run_times": ["melt and quench of 2 cells with the learned potential PET-MAD, 64 runs (164 atoms): 2,758 to 4,999 s each on 4 vCPUs (AMD EPYC, Intel Xeon).", "r²SCAN relaxation, 128 runs (164 atoms): 114 to 558 s each on 16 vCPUs (AMD EPYC, Intel Xeon).", "HSE06 single point, 4 runs (164 atoms): 427 to 525 s each on 16 vCPUs (AMD EPYC)."]}